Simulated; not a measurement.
{"formula": "La3Au3Zn8", "space_group": "Immm", "property": "Mössbauer parameters", "of": {"nucleus": "197Au"}, "method": {"name": "r²SCAN", "program": "dft", "known_error": "Those of linear gold(I) were 11 to 38% too small, and those of square-planar gold(III) up to 1.9 mm/s off, most of all where the measured one is near zero."}, "notes": ["Spin–orbit coupling is left out, which can move the gradients at and beside Au. In our tests it moved some heavy elements' by next to nothing, and Bi's in Bi₂Se₃ by over half.", "Where the asymmetry is near 1, the signs and Vzz's axis say little.", "The line was fitted to shifts from −1.47 to +2.45 mm/s, so one outside that range may be further off."], "structure": {"cell": {"a": 4.471, "b": 9.252, "c": 13.331}, "sites": [["La", "2a", 0, 0, 0], ["La", "4i", 0, 0, 0.3116], ["Au", "2d", 0.5, 0, 0.5], ["Au", "4h", 0, 0.2334, 0.5], ["Zn", "8l", 0, 0.2791, 0.1316], ["Zn", "8l", 0, 0.3606, 0.3243]], "relaxed_in": "r²SCAN", "starting_structure": "a calculated one from the Alexandria database"}, "values": {"sites": {"Au1": {"isomer_shift_mm_per_s": null, "quadrupole_splitting_mm_per_s": -2.36, "Vzz_1e21_V_per_m2": -20.4, "asymmetry": 0.75, "Vzz_axis": "along c"}, "Au2": {"isomer_shift_mm_per_s": null, "quadrupole_splitting_mm_per_s": 2.89, "Vzz_1e21_V_per_m2": 24.3, "asymmetry": 0.88, "Vzz_axis": "along b"}}}, "ground_state": {"method": "r²SCAN", "program": "dft", "energy_above_hull_meV_per_atom": 50, "magnetic_order": "none"}, "notes_on_the_results": {"notes": ["The parameters are for atoms at rest. Velocities are for the γ ray of 77.3 keV. The splitting has the sign of eQVzz, for the ground level's tabulated quadrupole moment Q of +547 mb (Stone, IAEA, INDC(NDS)-0833, 2021). A site's number counts its element's sites in the structure's order.", "At Au1 the isomer shift comes out as +3.41 mm/s.", "At Au2 the isomer shift comes out as +3.77 mm/s.", "By Löwdin's projections in the DFT code, Au1's d orbitals hold 9.70 electrons, and dxy + dx²−y² − (dxz + dyz)/2 − dz² is +0.04, with z along the axis of Vzz; Au2's d orbitals hold 9.69 electrons, and dxy + dx²−y² − (dxz + dyz)/2 − dz² is 0.00, with z along the axis of Vzz. These counts move charge from anions to cations, so they compare only between sites with like neighbours, and to about 0.03 electron. A positive imbalance makes Vzz more positive, but uneven p orbitals, which aren't counted, often outweigh it.", "The isomer shift is against a source in Pt, from the density at the nucleus by a straight line that is fitted to the measured shifts of 12 sites. It misses those by nearly a fifth of their range, so the shift isn't given as a value.", "The remaining notes are on the crystal's structure and ground state.", "Another structure of this formula, one from Alexandria in space group C2/m, lies 36 meV per atom below the crystal."]}, "run_times": {"this_property": ["r²SCAN single point with electric field gradients (14 atoms, 675 k-points): 1.9 min on 4 vCPUs (Intel Xeon).", "r²SCAN single point with electric field gradients on a coarser k-mesh as a check (14 atoms, 324 k-points): 80 s on 4 vCPUs (Intel Xeon).", "r²SCAN single point (14 atoms, 324 k-points): 32 s on 16 vCPUs (Intel Xeon).", "Together these used 21 vCPU-minutes."]}}